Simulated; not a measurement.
{"formula": "Sr6NiRu2O12", "space_group": "C2/m", "property": "relaxed structure and formation energy", "method": {"name": "r²SCAN+U (U = 2.4 eV on Ni)", "program": "dft", "known_error": "On oxides and halides with a U in our tests, it missed measured formation enthalpies by 0.03 eV per atom and volumes by 1% on average. Its competing phases and elements may have used any of our builds. Put on one zero, their energies agreed within 0.13 meV per atom in nine of ten, but about one magnetic run in fifty ended in another state."}, "notes": ["A learned potential took the relaxation's first steps, and DFT finished it. No distortion of lower symmetry was looked for, except any that an order of spins or orbitals brings, so the crystal may be unstable against one.", "The hull is built from a list of measured and predicted phases of these elements, in the same method. Most of those were relaxed by a learned potential and then loosely by DFT, which in a few left the potential's cell as it was.", "The energies of the metals with a U, and of O₂, F₂ and Cl₂, each have a shift that is fitted to measured formation enthalpies.", "A label such as Sr1 counts that element's sites, in the structure's order.", "The formation energy is relative to fcc Sr (ferromagnetic in r²SCAN, unlike the real metal; the moments lower that metal by about 8 meV per Sr atom), Ni's fitted energy, hcp Ru and O₂'s fitted energy.", "Our list of phases has no other structure of this formula, so none was compared.", "The calculation leaves out spin–orbit coupling, which is strong on Ru, and can change or remove the moments, and with them the order and any gap.", "r²SCAN+U can choose the wrong magnetic order, or give one to a crystal that really has none."], "caution": "Some of these results are doubtful; see the notes after them.", "structure": {"cell": {"a": 16.538, "b": 5.517, "c": 6.882, "beta": 113.59}, "sites": [["Sr", "4i", 0.112, 0, 0.7089], ["Sr", "4i", 0.2075, 0, 0.2907], ["Sr", "4i", 0.4516, 0, 0.7127], ["Ni", "2a", 0, 0, 0], ["Ru", "4i", 0.3339, 0, 0.0009], ["O", "4e", 0.25, 0.25, 0], ["O", "4i", 0.0561, 0, 0.3305], ["O", "4i", 0.2805, 0, 0.683], ["O", "4i", 0.3855, 0, 0.3162], ["O", "8j", 0.0859, 0.2581, 0.0001]], "relaxed_in": "r²SCAN+U (U = 2.4 eV on Ni)", "before_relaxation": {"source": "a guess, made by putting other elements into another crystal's structure, and relaxing or resizing it with learned potentials", "space_group": "C2/m", "cell": {"a": 16.556, "b": 5.521, "c": 6.87, "beta": 113.65}, "sites": [["Sr", "4i", 0.1127, 0, 0.7107], ["Sr", "4i", 0.2082, 0, 0.2893], ["Sr", "4i", 0.4519, 0, 0.7132], ["Ni", "2a", 0, 0, 0], ["Ru", "4i", 0.3347, 0, 0.0004], ["O", "4e", 0.25, 0.25, 0], ["O", "4i", 0.0553, 0, 0.3284], ["O", "4i", 0.2809, 0, 0.6826], ["O", "4i", 0.3862, 0, 0.3161], ["O", "8j", 0.085, 0.2546, 0.0008]]}}, "values": {"formation_energy_eV_per_atom": -2.459, "energy_above_hull_meV_per_atom": 0, "band_gap_eV": 1.29, "density_g_per_cm3": 5.65, "volume_Å3_per_atom": 13.7, "magnetic_order": "antiferromagnetic", "kind_of_order_is_decided_in_this_method": true, "net_moment_μB_per_formula_unit": 0.0, "dimensions_of_bonding": 3, "is_polar": false, "nearest_neighbours_Å": {"Ru–O": 1.88, "Ni–O": 2.01, "Sr–O": 2.39}, "neighbours": {"Sr1, Sr2 and Sr3": "9 O at 2.39 to 2.88 Å", "Ni": "6 O (4 at 2.01 and 2 at 2.08 Å) [NiO₆ octahedron]", "Ru": "6 O at 1.88 to 2.00 Å [RuO₆ octahedron]", "O1": "2 Ru at 1.95 Å (180° apart) and 4 Sr (2 at 2.73 and 2 at 2.74 Å)", "O2": "1 Ni at 2.08 Å and 5 Sr at 2.39 to 2.77 Å", "O3 and O4": "1 Ru at 1.99 to 2.00 Å and 5 Sr at 2.48 to 2.88 Å", "O5": "1 Ru at 1.88 Å, 1 Ni at 2.01 Å (Ru–O–Ni 180°) and 4 Sr at 2.62 to 2.67 Å"}, "shortest_distances_of_other_pairs_Å": {"Sr–Ni": 3.21, "Sr–Ru": 3.29, "Sr–Sr": 3.62, "Ni–Ru": 3.9, "Ru–Ru": 3.91}, "lowest_mixture_of_other_formulas": [{"formula": "Sr4Ru2O9", "space_group": "P321", "share_of_atoms": 0.714, "formation_energy_eV_per_atom": -2.408, "structure_is_from": "the Materials Project"}, {"formula": "SrO", "space_group": "Fm-3m", "share_of_atoms": 0.191, "formation_energy_eV_per_atom": -3.05, "structure_is_from": "the Materials Project"}, {"formula": "NiO", "space_group": "Fm-3m", "share_of_atoms": 0.095, "formation_energy_eV_per_atom": -1.234, "structure_is_from": "the Materials Project"}], "energy_above_that_mixture_meV_per_atom": -41}, "notes_on_the_results": {"notes": ["Through its 9 O, Sr1 shares faces with 5 Sr, 1 Ni and 3 Ru, edges with 4 Sr, and corners with 8 Sr and 1 Ni. Through its 9 O, Sr2 shares faces with 5 Sr, 1 Ni and 3 Ru, edges with 4 Sr, and corners with 8 Sr and 1 Ru. Through its 9 O, Sr3 shares faces with 5 Sr, 2 Ni and 2 Ru, edges with 4 Sr, and corners with 8 Sr and 1 Ru. Through its 6 O, Ni shares faces with 8 Sr, and corners with 2 Sr and 4 Ru. Through its 6 O, Ru shares faces with 8 Sr, and corners with 2 Sr, 2 Ni and 2 Ru (Ru–O–Ru 180°).", "The relaxed crystal is itself among the listed phases, one built by analogy with a form of Sr₆ZnRu₂O₁₂.", "Occupations of the d shells' natural orbitals, out of 1 for each spin, with U = 2.4 eV on Ni: Ni, majority 1.00 × 3, 0.99, 0.98 and minority 0.99 × 2, 0.98, 0.19, 0.13.", "Whether the band gap is direct is left open, since the calculated cell, of 42 atoms, is nearly 6 copies of a smaller one, whose bands it folds together.", "The crystal has moments on Ru, which has no U, and in our tests on such compounds the gap in r²SCAN+U was typically a third of HSE06's."]}, "run_times": {"relaxation_and_ground_state": ["The learned potential PET-OMat, first guess at the structure, which DFT may not use (21 atoms): 13 s on 4 vCPUs (Intel Xeon).", "r²SCAN+U single point, 2 runs (21 atoms): 18 s (72 k-points, light settings) and 29 s (32 k-points, spin-polarised) on 4 vCPUs (AMD EPYC).", "r²SCAN+U single point, 17 runs (spin-polarised): from 10 s (21 atoms, 80 k-points, light settings) to 37 s (42 atoms, 80 k-points) on 16 vCPUs (AMD EPYC), summing to 5.9 min.", "r²SCAN+U relaxation, 5 runs: from 19 s (21 atoms, 144 k-points, 3 steps) to 66 s (42 atoms, 24 k-points, spin-polarised, 6 steps) on 16 vCPUs (AMD EPYC), summing to 2.6 min.", "r²SCAN+U single point with band energies, 2 runs (42 atoms, 80 k-points, spin-polarised): 59 s (bands at 27 k-points) and 79 s (bands at 62 k-points) on 16 vCPUs (AMD EPYC).", "Together these used 3.0 vCPU-hours."]}}